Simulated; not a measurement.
{"formula": "PdCuAu", "space_group": "Cmcm", "property": "orbital make-up of the electronic states", "method": {"name": "r²SCAN, with Löwdin's projections of the states", "program": "our DFT code", "known_error": "In our tests on 61 crystals, our DFT code and VASP agreed within 0.05 eV on a centre and 1 point on a share nine times in ten, but another choice of orbitals often changes a share by 10 to 60% of itself, and typically moves a centre by 0.1 eV, or by 0.3 for an early metal's d and 0.7 for a metal's p."}, "notes": ["Our DFT code projects the states on free atoms' orbitals, made orthogonal by Löwdin's method, and our own script averages over energy, so counts and shares are approximate.", "A shell's centre is the mean energy of the middle 80% of its filled states, over all its element's atoms, and its marks are the means around their 10% and 90% points. Its count includes its share of the bonds, so a formally empty shell has one too.", "Energies are from the Fermi level, and states are counted down to −12 eV. A shell may have gaps between its marks, so its centre is a mean and needn't be a level. Weight in a distant band can pull a mark far out, and the centre too.", "Densities of states are of both spins, and are converged to about 5%, except beside narrow peaks and in dips. Those at the Fermi level are averaged over about 0.1 eV, so beside a steep edge they take in its tail.", "These states are calculated without spin–orbit coupling, which would split Au 5d."], "caution": "Some of these results are doubtful; see the notes after them.", "structure": {"cell": {"a": 2.765, "b": 15.675, "c": 4.083}, "sites": [["Pd", "4c", 0, 0.1057, 0.25], ["Cu", "4c", 0, 0.4596, 0.25], ["Au", "4c", 0, 0.2964, 0.25]], "relaxed_in": "r²SCAN", "starting_structure": "a calculated one from the Alexandria database"}, "values": {"filled_shells": {"Pd 4d": {"electrons_per_atom": 9.5, "centre_eV": -2.4, "lower_mark_eV": -4.7, "upper_mark_eV": -0.8}, "Cu 3d": {"electrons_per_atom": 9.8, "centre_eV": -2.3, "lower_mark_eV": -4.0, "upper_mark_eV": -1.0}, "Au 5d": {"electrons_per_atom": 9.7, "centre_eV": -4.35, "lower_mark_eV": -6.2, "upper_mark_eV": -1.9}}, "states_at_the_fermi_level_per_eV_per_atom": 0.29, "mean_states_per_eV_per_atom_in_ranges_from_the_fermi_level": {"−1.5 to 0 eV": 1.46, "−0.3 to 0 eV": 0.3, "0 to 0.3 eV": 0.3, "0 to 1.5 eV": 0.28}, "shares_at_the_fermi_level_percent": {"Pd 4d": 31, "Cu 3d": 14, "Au 5d": 10, "the rest": 45}, "states_at_the_fermi_level_per_eV_per_atom_of_its_element": {"Pd 4d": 0.27, "Cu 3d": 0.12, "Au 5d": 0.087}}, "ground_state": {"method": "r²SCAN", "program": "our DFT code", "energy_above_hull_meV_per_atom": 59, "magnetic_order": "none"}, "notes_on_the_results": {"notes": ["Within 1.5 eV of the Fermi level the density of states, per eV and atom and averaged over about 0.1 eV, is highest (3.01) at −0.90 eV. It stays above half of that from −1.73 to −0.68 eV, which reaches beyond those 1.5 eV. Within 1.5 eV of the Fermi level it is lowest (0.23) at +1.40 eV.", "The rest of the states lies in shells that aren't named, such as most elements' outer s, or in no orbital, as between the atoms. At the Fermi level it is so large that the named shells are a poor description. Most metals' empty p shells aren't projected on, so their neighbours' counts and shares take in part of that weight.", "The remaining notes are on the crystal's structure and ground state.", "The crystal's relaxation began in space group P2_1/m with 6 atoms in the primitive cell, and ended within 0.03 Å of the higher symmetry of space group Cmcm."]}, "run_times": {"this_property": ["Our DFT code, r²SCAN single point with density of states (6 atoms, 585 k-points, 3,456-point k-mesh for the density of states): 44 s on 16 vCPUs (Intel Xeon)."]}}